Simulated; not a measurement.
{"formula": "Y2Pt4GaAl3", "space_group": "P-4m2", "property": "Bader charges", "method": {"name": "r²SCAN, with Bader's analysis of the density", "program": "our DFT code", "known_error": "In our tests on over 100 crystals, our DFT code's and VASP's mean charges of an element differed by 0.01 e in the median, and by about 0.3 e at most, in perchlorates, where our DFT code's match a calculation with all the electrons."}, "notes": ["Sites are numbered by element in the order of the structure's list, and are given only where an element's atoms differ by 0.05 e or more.", "A Bader charge is not an oxidation state: in a salt it's usually smaller, and in an alloy it also counts how the atoms share the space.", "Our own script averages the atoms' charges, and gives any maximum of the density on a bond between two like atoms of a non-metal or metalloid to those atoms.", "Electrons between the atoms, as in an electride, count as an atom's unless the density has a maximum there.", "The values leave out spin–orbit coupling."], "values": {"mean_charges_e": {"Y": 1.83, "Pt": -2.41, "Ga": 0.33, "Al": 1.89}, "charges_of_unlike_sites_e": {"Pt1": -1.96, "Pt2": -1.96, "Pt3": -2.86, "Al1": 1.83, "Al2": 1.91}, "mean_basin_volumes_Å3": {"Y": 15.4, "Pt": 29.1, "Ga": 14.3, "Al": 6.8}}, "structure": {"cell": {"a": 4.145, "c": 10.579}, "sites": [["Y", "2g", 0, 0.5, 0.2565], ["Pt", "1a", 0, 0, 0], ["Pt", "1b", 0.5, 0.5, 0], ["Pt", "2g", 0, 0.5, 0.639], ["Ga", "1c", 0.5, 0.5, 0.5], ["Al", "1d", 0, 0, 0.5], ["Al", "2g", 0, 0.5, 0.8681]], "relaxed_in": "r²SCAN", "starting_structure": "a calculated one from the Alexandria database"}, "ground_state": {"method": "r²SCAN", "program": "our DFT code", "energy_above_hull_meV_per_atom": 29, "magnetic_order": "none"}, "run_times": {"this_property": ["Our DFT code, r²SCAN single point with Bader charges (10 atoms, 486 k-points): 35 s on 4 vCPUs (AMD EPYC)."]}}